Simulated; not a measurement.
{"material": "Si₀.₉₃₇₅Sn₀.₀₆₂₅/Si₀.₈₇₅Ge₀.₁₂₅ on Si(110)", "family": "junctions of silicon, germanium and tin", "design": {"substrate": "Si", "face": "110", "first": "Si0.9375Sn0.0625", "second": "Si0.875Ge0.125"}, "junction": "Si₀.₉₃₇₅Sn₀.₀₆₂₅/Si₀.₈₇₅Ge₀.₁₂₅ on Si(110)", "substrate": "Si", "face": "110", "method": "VASP. Each layer is strained to the substrate's lattice and relaxed in r²SCAN+rVV10. Its band edges are HSE06's, plus the shift that spin–orbit coupling gives the valence edge in r²SCAN. A superlattice of the two, relaxed in r²SCAN, lines them up. An alloy's conduction edge is the centre of its lowest unfolded valley. Its valence edge comes from the centre of its cell's three top levels, split again by the standard three-band formula, with its parents' calculated splitting under this strain and the cell's own strength of spin–orbit coupling.", "check_against_measurements": {"summary": "Against 19 measured junctions on (001), the barrier for holes missed by 0.10 eV on average, which passed narrowly. Most were measured by only one laboratory each, 17 have pure silicon as one side, and only three differ in tin, by up to 10%. The four barriers for electrons all join silicon to alloys with at most 35% germanium, so those in germanium-rich or tin alloys are unchecked, as are junctions of germanium with its tin alloys, the (110) face and the gaps.", "properties": {"barrier for holes": {"bar": "met", "least_change_taken_as_resolved": "0.2 eV"}, "barrier for electrons": {"bar": "missed, with only four measured junctions against the six needed, though those were 0.05 eV off on average", "least_change_taken_as_resolved": "0.2 eV"}}}, "limits": "The atoms are at rest and the interfaces abrupt. Each layer is taken as coherent and uniform, whether or not it could be grown so. This method's gaps are mostly too small, by up to about 0.3 eV in cubic III–V compounds, 0.5 in cubic II–VI ones and 0.9 in ZnO, so it can close a narrow gap that is really open. Against the centre of the top levels in cells of 256 atoms, in r²SCAN without spin–orbit coupling, an alloy's valence edge was mostly within 0.04 eV, but up to 0.12 too low in alloys of very unlike anions, whose highest, partly localised level lay up to 0.18 above it. The small cell also mixes the valleys, so the conduction edge can lie 0.3 eV above the cell's lowest level, and is then uncertain by about 0.1.", "definition": "A barrier is the step in energy that a carrier meets in passing from the first layer into the second, as the mean of the superlattice's two interfaces. For electrons it is the second layer's conduction edge less the first's, and for holes the first layer's valence edge less the second's.", "barriers_eV": {"HSE06": {"electrons": 0.105, "holes": 0.127}, "HSE06 with spin–orbit coupling": {"electrons": 0.105, "holes": 0.132}}, "alignment_as_calculated": "of type I, with both carriers in the first layer, though its smaller barrier is near enough to zero for the method's error to change the type", "first_layer": {"material": "Si0.9375Sn0.0625", "cell": "one special quasirandom structure of 32 atoms", "unstrained_a_by_Vegards_law_A": 5.5, "mean_strain_in_plane_percent": -1.24, "strain_along_growth_axis_percent": 0.61, "mean_tensile_stress_in_plane_GPa": -2.6, "mean_bond_lengths_A": {"Si–Si": 2.348, "Si–Sn": 2.511}, "band_gap_eV": {"HSE06": 0.806, "HSE06 with spin–orbit coupling": 0.778}, "HSE06_valleys_above_conduction_edge_eV": {"Δ": [0.15, 0.16, 0.0], "X": [0.29, 0.25, 0.02], "L": [1.24, 1.25, 1.03, 1.02], "Γ": [2.06]}, "splitting_of_top_two_valence_bands_from_its_parents_under_this_strain_eV": 0.067, "small_cells_own_highest_level_above_the_valence_edge_eV": 0.018, "structure_before_relaxing": {"cell_A": [[7.682, 0.0, 0.0], [0.0, 10.864, 0.0], [0.0, 0.0, 7.836]], "symbols": ["Si", "Si", "Si", "Si", "Si", "Si", "Si", "Si", "Si", "Si", "Si", "Si", "Si", "Sn", "Si", "Si", "Si", "Si", "Si", "Si", "Si", "Si", "Si", "Si", "Si", "Si", "Si", "Si", "Si", "Si", "Si", "Sn"], "positions_A": [[0.0, 0.0, 0.98], [0.0, 1.358, 2.939], [1.92, 2.716, 2.939], [1.92, 4.074, 0.98], [0.0, 0.0, 4.898], [0.0, 1.358, 6.857], [1.92, 2.716, 6.857], [1.92, 4.074, 4.898], [0.0, 5.432, 0.98], [0.0, 6.79, 2.939], [1.92, 8.148, 2.939], [1.92, 9.506, 0.98], [0.0, 5.432, 4.898], [0.0, 6.79, 6.857], [1.92, 8.148, 6.857], [1.92, 9.506, 4.898], [3.841, 0.0, 0.98], [3.841, 1.358, 2.939], [5.762, 2.716, 2.939], [5.762, 4.074, 0.98], [3.841, 0.0, 4.898], [3.841, 1.358, 6.857], [5.762, 2.716, 6.857], [5.762, 4.074, 4.898], [3.841, 5.432, 0.98], [3.841, 6.79, 2.939], [5.762, 8.148, 2.939], [5.762, 9.506, 0.98], [3.841, 5.432, 4.898], [3.841, 6.79, 6.857], [5.762, 8.148, 6.857], [5.762, 9.506, 4.898]]}, "structure_after_relaxing": {"cell_A": [[7.682, 0.0, 0.0], [0.0, 10.864, 0.0], [0.0, 0.0, 7.826]], "symbols": ["Si", "Si", "Si", "Si", "Si", "Si", "Si", "Si", "Si", "Si", "Si", "Si", "Si", "Sn", "Si", "Si", "Si", "Si", "Si", "Si", "Si", "Si", "Si", "Si", "Si", "Si", "Si", "Si", "Si", "Si", "Si", "Sn"], "positions_A": [[0.004, 0.007, 0.979], [0.019, 1.378, 2.918], [1.941, 2.722, 2.917], [1.938, 4.035, 0.995], [0.114, 0.104, 4.892], [0.019, 1.379, 6.866], [1.92, 2.749, 6.864], [1.939, 4.044, 4.871], [0.016, 5.311, 1.092], [0.023, 6.752, 2.911], [1.927, 8.156, 2.93], [1.939, 9.529, 0.995], [-0.002, 5.343, 4.772], [0.021, 6.753, 6.862], [2.033, 8.261, 6.845], [1.943, 9.535, 4.87], [3.838, 0.034, 1.001], [3.825, 1.377, 2.92], [5.743, 2.696, 2.935], [5.739, 4.038, 0.996], [3.733, 0.133, 4.878], [3.824, 1.383, 6.868], [5.763, 2.723, 6.846], [5.741, 4.041, 4.871], [3.817, 5.412, 0.98], [3.822, 6.754, 2.915], [5.762, 8.05, 2.817], [5.742, 9.528, 1.006], [3.84, 5.441, 4.889], [3.812, 6.76, 6.868], [5.64, 8.155, 6.975], [5.748, 9.514, 4.872]]}}, "second_layer": {"material": "Si0.875Ge0.125", "cell": "one special quasirandom structure of 32 atoms", "unstrained_a_by_Vegards_law_A": 5.459, "mean_strain_in_plane_percent": -0.49, "strain_along_growth_axis_percent": 0.13, "mean_tensile_stress_in_plane_GPa": -0.9, "mean_bond_lengths_A": {"Ge–Ge": 2.418, "Si–Ge": 2.382, "Si–Si": 2.349}, "band_gap_eV": {"HSE06": 1.039, "HSE06 with spin–orbit coupling": 1.016}, "HSE06_valleys_above_conduction_edge_eV": {"Δ": [0.03, 0.04, 0.0], "X": [0.12, 0.16, 0.07], "L": [1.03, 1.03, 0.96, 0.95], "Γ": [2.12]}, "splitting_of_top_two_valence_bands_from_its_parents_under_this_strain_eV": 0.034, "small_cells_own_highest_level_above_the_valence_edge_eV": -0.003, "structure_before_relaxing": {"cell_A": [[7.682, 0.0, 0.0], [0.0, 10.864, 0.0], [0.0, 0.0, 7.743]], "symbols": ["Si", "Si", "Si", "Si", "Si", "Si", "Si", "Ge", "Si", "Si", "Si", "Si", "Si", "Ge", "Si", "Ge", "Si", "Si", "Si", "Si", "Si", "Si", "Si", "Si", "Si", "Si", "Si", "Si", "Si", "Si", "Ge", "Si"], "positions_A": [[0.0, 0.0, 0.968], [0.0, 1.358, 2.904], [1.92, 2.716, 2.904], [1.92, 4.074, 0.968], [0.0, 0.0, 4.84], [0.0, 1.358, 6.775], [1.92, 2.716, 6.775], [1.92, 4.074, 4.84], [0.0, 5.432, 0.968], [0.0, 6.79, 2.904], [1.92, 8.148, 2.904], [1.92, 9.506, 0.968], [0.0, 5.432, 4.84], [0.0, 6.79, 6.775], [1.92, 8.148, 6.775], [1.92, 9.506, 4.84], [3.841, 0.0, 0.968], [3.841, 1.358, 2.904], [5.762, 2.716, 2.904], [5.762, 4.074, 0.968], [3.841, 0.0, 4.84], [3.841, 1.358, 6.775], [5.762, 2.716, 6.775], [5.762, 4.074, 4.84], [3.841, 5.432, 0.968], [3.841, 6.79, 2.904], [5.762, 8.148, 2.904], [5.762, 9.506, 0.968], [3.841, 5.432, 4.84], [3.841, 6.79, 6.775], [5.762, 8.148, 6.775], [5.762, 9.506, 4.84]]}, "structure_after_relaxing": {"cell_A": [[7.682, 0.0, 0.0], [0.0, 10.864, 0.0], [0.0, 0.0, 7.73]], "symbols": ["Si", "Si", "Si", "Si", "Si", "Si", "Si", "Ge", "Si", "Si", "Si", "Si", "Si", "Ge", "Si", "Ge", "Si", "Si", "Si", "Si", "Si", "Si", "Si", "Si", "Si", "Si", "Si", "Si", "Si", "Si", "Ge", "Si"], "positions_A": [[0.0, 0.001, 0.97], [-0.003, 1.361, 2.892], [1.924, 2.693, 2.875], [1.924, 4.06, 0.973], [-0.019, 0.027, 4.828], [-0.007, 1.356, 6.771], [1.92, 2.698, 6.787], [1.923, 4.06, 4.824], [-0.001, 5.403, 0.994], [-0.006, 6.788, 2.892], [1.921, 8.13, 2.875], [1.925, 9.507, 0.97], [-0.02, 5.429, 4.804], [0.017, 6.766, 6.771], [1.944, 8.149, 6.787], [1.924, 9.507, 4.828], [3.842, 0.007, 0.973], [3.845, 1.361, 2.892], [5.758, 2.719, 2.895], [5.757, 4.066, 0.97], [3.861, 0.032, 4.824], [3.848, 1.357, 6.771], [5.762, 2.724, 6.768], [5.757, 4.069, 4.828], [3.841, 5.424, 0.97], [3.847, 6.788, 2.892], [5.761, 8.156, 2.895], [5.759, 9.528, 0.994], [3.86, 5.449, 4.828], [3.825, 6.769, 6.771], [5.736, 8.178, 6.767], [5.759, 9.531, 4.804]]}}, "superlattice_before_relaxing": {"cell_A": [[7.682, 0.0, 0.0], [0.0, 10.864, 0.0], [0.0, 0.0, 31.112]], "symbols": ["Si", "Si", "Si", "Si", "Si", "Si", "Si", "Si", "Si", "Si", "Si", "Si", "Si", "Sn", "Si", "Si", "Si", "Si", "Si", "Si", "Si", "Si", "Si", "Si", "Si", "Si", "Si", "Si", "Si", "Si", "Si", "Sn", "Si", "Si", "Si", "Si", "Si", "Si", "Si", "Si", "Si", "Si", "Si", "Si", "Si", "Sn", "Si", "Si", "Si", "Si", "Si", "Si", "Si", "Si", "Si", "Si", "Si", "Si", "Si", "Si", "Si", "Si", "Si", "Sn", "Si", "Si", "Si", "Si", "Si", "Si", "Si", "Ge", "Si", "Si", "Si", "Si", "Si", "Ge", "Si", "Ge", "Si", "Si", "Si", "Si", "Si", "Si", "Si", "Si", "Si", "Si", "Si", "Si", "Si", "Si", "Ge", "Si", "Si", "Si", "Si", "Si", "Si", "Si", "Si", "Ge", "Si", "Si", "Si", "Si", "Si", "Ge", "Si", "Ge", "Si", "Si", "Si", "Si", "Si", "Si", "Si", "Si", "Si", "Si", "Si", "Si", "Si", "Si", "Ge", "Si"], "positions_A": [[0.004, 0.007, 0.979], [0.019, 1.378, 2.918], [1.941, 2.722, 2.917], [1.938, 4.035, 0.995], [0.114, 0.104, 4.892], [0.019, 1.379, 6.866], [1.92, 2.749, 6.864], [1.939, 4.044, 4.871], [0.016, 5.311, 1.092], [0.023, 6.752, 2.911], [1.927, 8.156, 2.93], [1.939, 9.529, 0.995], [7.68, 5.343, 4.772], [0.021, 6.753, 6.862], [2.033, 8.261, 6.845], [1.943, 9.535, 4.87], [3.838, 0.034, 1.001], [3.825, 1.377, 2.92], [5.743, 2.696, 2.935], [5.739, 4.038, 0.996], [3.733, 0.133, 4.878], [3.824, 1.383, 6.868], [5.763, 2.723, 6.846], [5.741, 4.041, 4.871], [3.817, 5.412, 0.98], [3.822, 6.754, 2.915], [5.762, 8.05, 2.817], [5.742, 9.528, 1.006], [3.84, 5.441, 4.889], [3.812, 6.76, 6.868], [5.64, 8.155, 6.975], [5.748, 9.514, 4.872], [0.004, 0.007, 8.805], [0.019, 1.378, 10.744], [1.941, 2.722, 10.743], [1.938, 4.035, 8.821], [0.114, 0.104, 12.718], [0.019, 1.379, 14.691], [1.92, 2.749, 14.69], [1.939, 4.044, 12.697], [0.016, 5.311, 8.918], [0.023, 6.752, 10.737], [1.927, 8.156, 10.755], [1.939, 9.529, 8.82], [7.68, 5.343, 12.598], [0.021, 6.753, 14.688], [2.033, 8.261, 14.671], [1.943, 9.535, 12.696], [3.838, 0.034, 8.827], [3.825, 1.377, 10.746], [5.743, 2.696, 10.761], [5.739, 4.038, 8.822], [3.733, 0.133, 12.704], [3.824, 1.383, 14.694], [5.763, 2.723, 14.672], [5.741, 4.041, 12.697], [3.817, 5.412, 8.806], [3.822, 6.754, 10.741], [5.762, 8.05, 10.643], [5.742, 9.528, 8.832], [3.84, 5.441, 12.715], [3.812, 6.76, 14.694], [5.64, 8.155, 14.801], [5.748, 9.514, 12.698], [0.0, 0.001, 16.621], [7.679, 1.361, 18.544], [1.924, 2.693, 18.527], [1.924, 4.06, 16.625], [7.663, 0.027, 20.48], [7.675, 1.356, 22.423], [1.92, 2.698, 22.439], [1.923, 4.06, 20.476], [7.681, 5.403, 16.646], [7.676, 6.788, 18.544], [1.921, 8.13, 18.527], [1.925, 9.507, 16.622], [7.662, 5.429, 20.456], [0.017, 6.766, 22.423], [1.944, 8.149, 22.439], [1.924, 9.507, 20.479], [3.842, 0.007, 16.625], [3.845, 1.361, 18.544], [5.758, 2.719, 18.547], [5.757, 4.066, 16.622], [3.861, 0.032, 20.476], [3.848, 1.357, 22.423], [5.762, 2.724, 22.42], [5.757, 4.069, 20.48], [3.841, 5.424, 16.622], [3.847, 6.788, 18.544], [5.761, 8.156, 18.547], [5.759, 9.528, 16.646], [3.86, 5.449, 20.479], [3.825, 6.769, 22.422], [5.736, 8.178, 22.419], [5.759, 9.531, 20.455], [0.0, 0.001, 24.352], [7.679, 1.361, 26.274], [1.924, 2.693, 26.257], [1.924, 4.06, 24.355], [7.663, 0.027, 28.21], [7.675, 1.356, 30.153], [1.92, 2.698, 30.169], [1.923, 4.06, 28.206], [7.681, 5.403, 24.376], [7.676, 6.788, 26.274], [1.921, 8.13, 26.257], [1.925, 9.507, 24.352], [7.662, 5.429, 28.186], [0.017, 6.766, 30.153], [1.944, 8.149, 30.169], [1.924, 9.507, 28.21], [3.842, 0.007, 24.355], [3.845, 1.361, 26.274], [5.758, 2.719, 26.277], [5.757, 4.066, 24.352], [3.861, 0.032, 28.206], [3.848, 1.357, 30.153], [5.762, 2.724, 30.15], [5.757, 4.069, 28.21], [3.841, 5.424, 24.352], [3.847, 6.788, 26.274], [5.761, 8.156, 26.277], [5.759, 9.528, 24.376], [3.86, 5.449, 28.21], [3.825, 6.769, 30.153], [5.736, 8.178, 30.149], [5.759, 9.531, 28.186]]}, "superlattice_after_relaxing": {"cell_A": [[7.682, 0.0, 0.0], [0.0, 10.864, 0.0], [0.0, 0.0, 31.112]], "symbols": ["Si", "Si", "Si", "Si", "Si", "Si", "Si", "Si", "Si", "Si", "Si", "Si", "Si", "Sn", "Si", "Si", "Si", "Si", "Si", "Si", "Si", "Si", "Si", "Si", "Si", "Si", "Si", "Si", "Si", "Si", "Si", "Sn", "Si", "Si", "Si", "Si", "Si", "Si", "Si", "Si", "Si", "Si", "Si", "Si", "Si", "Sn", "Si", "Si", "Si", "Si", "Si", "Si", "Si", "Si", "Si", "Si", "Si", "Si", "Si", "Si", "Si", "Si", "Si", "Sn", "Si", "Si", "Si", "Si", "Si", "Si", "Si", "Ge", "Si", "Si", "Si", "Si", "Si", "Ge", "Si", "Ge", "Si", "Si", "Si", "Si", "Si", "Si", "Si", "Si", "Si", "Si", "Si", "Si", "Si", "Si", "Ge", "Si", "Si", "Si", "Si", "Si", "Si", "Si", "Si", "Ge", "Si", "Si", "Si", "Si", "Si", "Ge", "Si", "Ge", "Si", "Si", "Si", "Si", "Si", "Si", "Si", "Si", "Si", "Si", "Si", "Si", "Si", "Si", "Ge", "Si"], "positions_A": [[0.005, -0.001, 1.014], [0.028, 1.39, 2.929], [1.934, 2.752, 2.899], [1.924, 4.053, 0.959], [0.118, 0.109, 4.893], [0.02, 1.383, 6.862], [1.921, 2.753, 6.857], [1.943, 4.048, 4.866], [0.014, 5.393, 0.968], [0.031, 6.746, 2.869], [1.927, 8.153, 2.948], [1.923, 9.496, 1.009], [7.681, 5.337, 4.736], [0.02, 6.762, 6.827], [2.037, 8.267, 6.839], [1.95, 9.545, 4.872], [3.84, -0.009, 1.0], [3.819, 1.39, 2.888], [5.752, 2.705, 2.928], [5.762, 4.064, 1.002], [3.733, 0.154, 4.857], [3.826, 1.39, 6.856], [5.765, 2.728, 6.841], [5.741, 4.04, 4.867], [3.83, 5.409, 0.979], [3.819, 6.748, 2.914], [5.764, 8.034, 2.796], [5.763, 9.514, 0.991], [3.844, 5.443, 4.888], [3.815, 6.767, 6.861], [5.64, 8.168, 6.956], [5.745, 9.524, 4.842], [0.005, 0.012, 8.797], [0.019, 1.383, 10.731], [1.94, 2.728, 10.731], [1.938, 4.045, 8.811], [0.117, 0.111, 12.702], [0.023, 1.395, 14.666], [1.917, 2.778, 14.68], [1.938, 4.055, 12.68], [0.016, 5.326, 8.896], [0.021, 6.763, 10.723], [1.927, 8.163, 10.74], [1.94, 9.534, 8.81], [7.68, 5.354, 12.588], [0.029, 6.749, 14.698], [2.035, 8.266, 14.644], [1.945, 9.541, 12.674], [3.839, 0.039, 8.813], [3.827, 1.384, 10.731], [5.745, 2.704, 10.745], [5.742, 4.048, 8.81], [3.733, 0.141, 12.692], [3.817, 1.403, 14.675], [5.763, 2.73, 14.644], [5.742, 4.051, 12.677], [3.819, 5.42, 8.797], [3.824, 6.765, 10.728], [5.762, 8.064, 10.642], [5.744, 9.534, 8.822], [3.841, 5.448, 12.696], [3.806, 6.757, 14.677], [5.639, 8.143, 14.819], [5.749, 9.518, 12.715], [-0.003, 0.008, 16.587], [7.669, 1.347, 18.533], [1.929, 2.661, 18.544], [1.937, 4.04, 16.661], [7.66, 0.022, 20.481], [7.674, 1.352, 22.427], [1.919, 2.694, 22.446], [1.918, 4.056, 20.478], [7.684, 5.32, 16.774], [7.669, 6.794, 18.584], [1.92, 8.132, 18.508], [1.94, 9.539, 16.608], [7.661, 5.435, 20.488], [0.019, 6.759, 22.455], [1.942, 8.144, 22.448], [1.919, 9.497, 20.478], [3.838, 0.05, 16.625], [3.85, 1.347, 18.574], [5.747, 2.71, 18.553], [5.736, 4.041, 16.616], [3.86, 0.014, 20.496], [3.846, 1.351, 22.433], [5.76, 2.72, 22.424], [5.758, 4.069, 20.483], [3.827, 5.424, 16.624], [3.849, 6.793, 18.543], [5.757, 8.17, 18.567], [5.736, 9.541, 16.662], [3.857, 5.447, 20.479], [3.822, 6.76, 22.43], [5.735, 8.167, 22.437], [5.76, 9.522, 20.481], [-0.001, -0.002, 24.361], [7.679, 1.355, 26.287], [1.924, 2.688, 26.269], [1.924, 4.051, 24.366], [7.661, 0.02, 28.225], [7.67, 1.338, 30.179], [1.922, 2.668, 30.181], [1.925, 4.049, 28.225], [7.681, 5.391, 24.397], [7.677, 6.779, 26.286], [1.921, 8.124, 26.273], [1.925, 9.503, 24.364], [7.662, 5.419, 28.193], [0.013, 6.768, 30.146], [1.944, 8.144, 30.196], [1.925, 9.502, 28.231], [3.841, 0.003, 24.369], [3.843, 1.356, 26.288], [5.756, 2.713, 26.293], [5.756, 4.057, 24.363], [3.863, 0.025, 28.218], [3.856, 1.337, 30.172], [5.762, 2.718, 30.178], [5.756, 4.059, 28.23], [3.839, 5.416, 24.362], [3.846, 6.779, 26.286], [5.76, 8.145, 26.279], [5.757, 9.524, 24.386], [3.86, 5.443, 28.228], [3.829, 6.769, 30.17], [5.736, 8.187, 30.136], [5.758, 9.526, 28.175]]}, "run_times": ["r²SCAN+rVV10 relaxation of a strained layer in VASP, 2 runs (32 atoms): 736 to 843 s each on 16 vCPUs (Intel Xeon).", "r²SCAN and HSE06 levels of a strained layer in VASP, 2 runs (32 atoms): 399 to 685 s each on 16 vCPUs (AMD EPYC).", "r²SCAN levels of a strained layer, without and with spin–orbit coupling, in VASP, 2 runs (32 atoms): 274 to 296 s each on 16 vCPUs (Intel Xeon).", "r²SCAN relaxation of the superlattice in VASP (128 atoms): 704 s on 60 vCPUs (AMD EPYC)."]}